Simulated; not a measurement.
{"formula": "Tl2UOF5", "space_group": "I4mm", "property": "relaxed structure and formation energy", "method": {"name": "r²SCAN+rVV10", "program": "dft", "known_error": "On compounds of Pa to Cm in our tests, with or without rVV10, it missed over 50 measured formation enthalpies by 0.07 to 0.08 eV per atom and 147 volumes by 2.2% on average. Its competing phases and elements may have used any of our builds. Put on one zero, their energies agreed within 0.13 meV per atom in nine of ten, but about one magnetic run in fifty ended in another state."}, "notes": ["A learned potential took the relaxation's first steps, and DFT finished it. No distortion of lower symmetry was looked for, except any that an order of spins or orbitals brings, so the crystal may be unstable against one.", "The values with spin–orbit coupling rest on a further run, with no atom moved and the spins started along c. All the others leave it out. With Pa to Cm we haven't tested the coupling's effect on the formation energy against measurement, and it can differ much between functionals and between programs.", "The hull is built from a list of measured and predicted phases of these elements, in the same method. Most of those were relaxed by a learned potential and then loosely by DFT, which in a few left the potential's cell as it was.", "In our tests the cohesive energies of Th to Cm missed by up to 1 eV per atom.", "Without spin–orbit coupling, which lowers free atoms of Tl, Pb, Bi and Po, the cohesive energy is too high.", "A label such as F1 counts that element's sites, in the structure's order.", "The formation energy is relative to hcp Tl, α-U, O₂ molecules and F₂ molecules.", "Our list of phases has no other structure of this formula, so none was compared.", "A partly filled 5f shell has several states in r²SCAN, and a calculation can end in one that is up to 0.1 eV per atom above the lowest, with another gap and another ranking of the magnetic orders.", "The moments on uranium are the spins alone, without the orbital moment, which opposes the spin and is usually as large or larger. The real moments on uranium, and their order, may be quite different, or they may vanish.", "Uranium has no stable isotope, so this crystal is radioactive.", "With spin–orbit coupling a gap in r²SCAN+rVV10 is usually too narrow, so it needn't be nearer the real one than the gap without.", "r²SCAN+rVV10 can choose the wrong magnetic order, or give one to a crystal that really has none."], "caution": "Some of these results are doubtful; see the notes after them.", "values": {"formation_energy_eV_per_atom": -2.877, "energy_above_hull_meV_per_atom": 103, "cohesive_energy_eV_per_atom": 4.88, "band_gap_eV": 1.94, "gap_is_direct": false, "least_direct_gap_eV": 1.97, "density_g_per_cm3": 7.53, "volume_Å3_per_atom": 18.56, "magnetic_order": "antiferromagnetic", "kind_of_order_is_decided_in_this_method": false, "net_moment_μB_per_formula_unit": 0.0, "formation_energy_with_spin_orbit_eV_per_atom": -2.847, "band_gap_with_spin_orbit_eV": 1.58, "dimensions_of_bonding": 3, "is_polar": true, "nearest_neighbours_Å": {"U–O": 1.88, "U–F": 2.12, "Tl–F": 3.04}, "neighbours": {"Tl": "10 F (4 at 3.04, 2 at 3.08 and 4 at 3.15 Å)", "U": "1 O at 1.88 Å and 5 F (1 at 2.12 and 4 at 2.15 Å) [UOF₅ octahedron, uneven bonds]", "O": "1 U at 1.88 Å", "F1": "1 U at 2.12 Å and 4 Tl at 3.08 Å", "F2": "1 U at 2.15 Å and 4 Tl (2 at 3.04 and 2 at 3.15 Å)"}, "shortest_distances_of_other_pairs_Å": {"Tl–O": 3.09, "Tl–U": 3.77}, "lowest_mixture_of_other_formulas": [{"formula": "Tl2UO2F4", "space_group": "C2/m", "share_of_atoms": 0.5, "formation_energy_eV_per_atom": -2.823, "structure_is_from": "Alexandria"}, {"formula": "TlUF5", "space_group": "P2_1/c", "share_of_atoms": 0.389, "formation_energy_eV_per_atom": -3.495}, {"formula": "TlF", "space_group": "Pbcm", "share_of_atoms": 0.111, "formation_energy_eV_per_atom": -1.889, "structure_is_from": "the Materials Project"}], "energy_above_that_mixture_meV_per_atom": 103}, "structure": {"cell": {"a": 6.154, "c": 8.822}, "sites": [["Tl", "4b", 0, 0.5, 0], ["U", "2a", 0, 0, 0.2528], ["O", "2a", 0, 0, 0.4656], ["F", "2a", 0, 0, 0.0128], ["F", "8c", 0.2471, 0.2471, 0.2411]], "relaxed_in": "r²SCAN+rVV10", "before_relaxation": {"source": "a calculated one from the Alexandria database", "space_group": "I4mm", "cell": {"a": 6.423, "c": 9.397}, "sites": [["Tl", "4b", 0, 0.5, 0], ["U", "2a", 0, 0, 0.2333], ["O", "2a", 0, 0, 0.4352], ["F", "2a", 0, 0, 0.0061], ["F", "8c", 0.2379, 0.2379, 0.2148]]}}, "notes_on_the_results": {"notes": ["The lowest orders that were compared lie within 1 meV per magnetic atom of each other, so in this method the crystal would order only below about 10 K, if at all, unless other pairs of spins couple more strongly.", "Through its 10 F, Tl shares faces with 6 Tl and 2 U, edges with 2 U, and corners with 10 Tl. Through its 1 O and 5 F, U shares faces with 4 Tl, and edges with 4 Tl.", "The crystal's strongest bonds, judged by their lengths, formed layers before its relaxation, and now form a three-dimensional network. A bond that joins them, Tl–F, has shortened from 3.51 to 3.15 Å.", "The magnetic order is undecided, since the lowest states are too close to rank with confidence.", "The gap depends on the order: in r²SCAN+rVV10 and on the same k-points, another state, with a net moment of 1.0 μB per formula unit, has a gap that is 0.07 eV narrower.", "Its gap is called direct or indirect in the zone of the magnetic cell, which is twice as large as the crystal's primitive cell and folds its bands. r²SCAN puts the filled 5f levels of uranium too high and the empty ones too low, so the real gap may be much wider than r²SCAN's, as it was by 1.5 to 2 eV in our tests of three dioxides."]}, "run_times": {"relaxation_and_ground_state": ["The learned potential PET-OMat, first guess at the structure, which DFT may not use (9 atoms): 10 s on 4 vCPUs (AMD EPYC).", "r²SCAN+rVV10 single point, 7 runs: from 7 s (9 atoms, 75 k-points, light settings) to 23 s (9 atoms, 75 k-points, spin-polarised) on 4 vCPUs (Intel Xeon), summing to 1.7 min.", "r²SCAN+rVV10 single point, 2 runs (18 atoms, spin-polarised): 7 s (108 k-points) and 8 s (32 k-points, light settings) on 16 vCPUs.", "r²SCAN+rVV10 relaxation, 2 runs (9 atoms, 75 k-points, spin-polarised): 31 s (2 steps) and 58 s (15 steps) on 16 vCPUs.", "r²SCAN+rVV10 single point with band energies, 3 runs (18 atoms, spin-polarised): from 6 s (36 k-points, bands at 12 k-points) to 55 s (108 k-points, bands at 44 k-points) on 16 vCPUs, summing to 69 s.", "r²SCAN+rVV10+SOC single point with band energies, 2 runs (18 atoms, 36 k-points): 11 s (bands at 12 k-points) and 12 s (with a search for the band edges over many further k-points) on 16 vCPUs (AMD EPYC).", "Together these used 60 vCPU-minutes."]}}